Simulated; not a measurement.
{"formula": "CoTiF6", "space_group": "R-3", "property": "lattice thermal conductivity", "of": {"temperature_K": 300}, "method": {"name": "the phonons' Boltzmann equation with three-phonon, four-phonon and isotope scattering but none by spins, and wave-like tunnelling between branches, on forces from r²SCAN+U", "program": "The DFT code, phono3py 4.13 and FourPhonon 1.3, with our own scripts for the force constants", "known_error": "In our test of r²SCAN near 300 K on 44 crystals that are bonded in three dimensions, it lay typically 13% above single crystals' measured values and 50% above polycrystals', and one in ten was off by a factor of 2. None of those was a metal or a magnet, or held hydrogen."}, "notes": ["The crystal is taken as perfectly ordered, and any mixing of its elements on one kind of site, as in a solid solution, would usually lower the conductivity, and greatly if their masses differ widely.", "The conductivity is a mean over directions, for the perfect lattice as it is at 0 K, whether or not that survives to this temperature.", "The force constants were fitted to the forces in 84 randomly displaced supercells, with Born charges found by perturbation theory with PBEsol+U, on the crystal as relaxed in that, with a U of 3.32 eV on Co.", "The strongest bonds set the cubic forces' share, which says little of a loosely held atom.", "The carriers' medians are weighted by the heat that each mode carries, and that of the free path needn't be the product of the other two. These medians follow whichever modes still carry the heat, so more scattering can raise them.", "Branches are counted from the lowest at each wavevector.", "The phonons' mesh has 1,089 wavevectors, and a listed mode's share of the heat is that of all its equivalent wavevectors together. The modes nearest Γ also stand for the longer waves that the mesh misses, so their shares, and those of the lowest frequencies, depend on the mesh. The four-phonon rates are sampled at random, so the lifetime and share of a mode that is scattered mostly that way can be far off.", "Tunnelling between branches is in the conductivity, and is left out of the shares of the heat and of the medians.", "The heat capacity and the diffusivity too are the vibrations' alone.", "Wavevectors q are in the reciprocal axes of the conventional cell.", "The remaining notes are on the crystal's structure and ground state.", "In our tests on five chlorides and bromides, the gap in r²SCAN with a U was up to 1.5 eV too narrow. We have tested no fluoride, whose gap may be several eV too narrow.", "r²SCAN+U can choose the wrong magnetic order, or give one to a crystal that really has none."], "caution": "Some of these results are doubtful; see the notes after them.", "structure": {"cell": {"a": 5.193, "c": 13.442}, "sites": [["Co", "3a", 0, 0, 0], ["Ti", "3b", 0, 0, 0.5], ["F", "18f", 0.0161, 0.4011, 0.2472]], "relaxed_in": "r²SCAN+U (U = 2.3 eV on Co and 1.4 eV on Ti)", "starting_structure": "a calculated one, made by putting other elements into a structure from the Materials Project or the Crystallography Open Database and relaxing it with the learned potential PET-OMat"}, "values": {"conductivity_W_per_m_K": 4.2, "conductivity_by_axis_W_per_m_K": {"a": 3.7, "b": 3.7, "c": 5.2}, "isotopically_pure_conductivity_W_per_m_K": 4.2, "conductivity_in_100_nm_grains_W_per_m_K": 3.6, "conductivity_by_axis_within_one_100_nm_grain_W_per_m_K": {"a": 3.3, "b": 3.3, "c": 4.2}, "frequency_below_which_heat_is_carried_in_100_nm_grains_cm-1": {"50%": 76, "90%": 307}, "percent_of_heat_by_the_lowest_three_branches_in_100_nm_grains": 72, "lattice_thermal_diffusivity_mm2_per_s": 1.6, "isochoric_heat_capacity_MJ_per_m3_K": 2.61, "heat_carriers": {"median_free_path_nm": 11, "median_speed_km_per_s": 2.7, "median_lifetime_ps": 3.8, "percent_of_heat_capacity_that_carries_half_the_heat": 2.6}, "frequency_below_which_heat_is_carried_cm-1": {"50%": 68, "90%": 280}, "percent_of_heat_by_frequency_cm-1": {"0 to 50": 33, "50 to 100": 40, "100 to 150": 8, "150 to 200": 6, "200 to 250": 2, "250 to 300": 2, "300 to 350": 3, "350 to 400": 0, "400 to 450": 0, "450 to 500": 1, "over 500": 4}, "percent_of_heat_by_branch": {"1": 33, "2": 29, "3": 14, "4": 1, "5": 2, "6": 2, "7 to 24": 19}, "modes_that_carry_the_most_heat": [{"branch": 2, "at": "q = (0, 1/11, 1/3)", "equivalent_wavevectors": 6, "frequency_cm-1": 29, "speed_km_per_s": 3.7, "lifetime_ps": 23, "percent_of_heat": 3.0}, {"branch": 2, "at": "q = (1/11, 0, 0)", "equivalent_wavevectors": 6, "frequency_cm-1": 21, "speed_km_per_s": 3.7, "lifetime_ps": 24, "percent_of_heat": 3.0}, {"branch": 1, "at": "q = (1/11, 0, 0)", "equivalent_wavevectors": 6, "frequency_cm-1": 17, "speed_km_per_s": 3.4, "lifetime_ps": 26, "percent_of_heat": 2.7}, {"branch": 3, "at": "q = (1/11, 0, 0)", "equivalent_wavevectors": 6, "frequency_cm-1": 29, "speed_km_per_s": 4.9, "lifetime_ps": 10, "percent_of_heat": 2.2}, {"branch": 1, "at": "q = (0, 1/11, 1/3)", "equivalent_wavevectors": 6, "frequency_cm-1": 25, "speed_km_per_s": 2.7, "lifetime_ps": 22, "percent_of_heat": 1.6}, {"branch": 1, "at": "q = (1/11, 0, 1/3)", "equivalent_wavevectors": 6, "frequency_cm-1": 23, "speed_km_per_s": 2.2, "lifetime_ps": 30, "percent_of_heat": 1.4}, {"branch": 3, "at": "q = (0, 0, 1/3)", "equivalent_wavevectors": 2, "frequency_cm-1": 38, "speed_km_per_s": 4.5, "lifetime_ps": 15, "percent_of_heat": 1.3}, {"branch": 2, "at": "q = (1/11, 1/11, 1/3)", "equivalent_wavevectors": 6, "frequency_cm-1": 38, "speed_km_per_s": 3.7, "lifetime_ps": 12, "percent_of_heat": 1.2}], "heat_capacity_weighted_anharmonic_linewidth_percent_of_frequency": 3.2, "cubic_forces_at_classical_thermal_displacements_percent_of_harmonic": 20, "four_phonon_percent_of_heat_carrying_phonons_scattering": 18, "tunnelling_percent_of_conductivity": 9}, "ground_state": {"method": "r²SCAN+U", "program": "dft", "energy_above_hull_meV_per_atom": 0, "magnetic_order": "antiferromagnetic"}, "notes_on_the_results": {"notes": ["Those differ slightly, which adds to the error of any difference between the runs, and can by itself fail a check.", "The forces are those of the antiferromagnetic state that was calculated, at 0 K. Its spins or orbitals then have less symmetry than the crystal, so the fit averages the force constants over their domains, and misses the harmonic forces by 0.4%. Heat that the spins carry is left out, and so is their scattering of phonons. That scattering would lower the lattice's part, above all where the spins are disordered. In our test at 300 K, MnF₂, MnO and MnTe, and NiO and Fe₂O₃ with a U, came out at 0.7 to 1.4 times their measured conductivities, but Cr₂O₃ at 3.4 times.", "The conductivity would be 21% higher without four-phonon scattering, and 1% lower in the relaxation-time approximation.", "Our own correction for the longest sound waves, which phono3py's mesh samples poorly, gives 8% of the conductivity.", "The grains' walls are taken to scatter every phonon. The conductivity in grains includes 0.40 W/(m K) of tunnelling, which was calculated again with the walls' scattering added to the modes' widths. The values by axis within one grain include tunnelling.", "Tunnelling isn't calculated again for the mean values without four-phonon scattering and with one isotope of each element, but is held at 0.40 W/(m K).", "By the fitted force constants, the lowest optical mode at Γ is 105 cm⁻¹, with 100% of its kinetic energy on F; and the lowest mode of the waves that double the cell, at q = (0, 1/2, 1), is 62 cm⁻¹, with 43% of its kinetic energy on F, 33% on Co and 24% on Ti. A mode can be low because its atoms are heavy, so these shares needn't show which atom is held most loosely.", "A separate calculation of its harmonic spectrum, by frozen waves, found no imaginary mode at its own wavevectors."]}, "run_times": {"this_property": ["Drawing of randomly displaced supercells: 2 s on 4 vCPUs (AMD EPYC).", "r²SCAN+U single point, 87 runs (spin-polarised): from 19 s (48 atoms, 6 k-points) to 4.8 min (80 atoms, 2×2×2 k-mesh) on 16 vCPUs, summing to 1.7 h.", "r²SCAN+U single point (80 atoms, 4 k-points, spin-polarised): 34 min on 16 vCPUs (AMD EPYC).", "PBEsol+U single point, 4 runs (16 atoms, spin-polarised): from 9 s (24 k-points, light settings) to 25 s (60 k-points) on 4 vCPUs (AMD EPYC), summing to 66 s.", "PBEsol+U single point (16 atoms, 196 k-points, spin-polarised): 18 s on 16 vCPUs (AMD EPYC).", "PBEsol+U search for the lowest filling of the orbitals, 2 runs (16 atoms, spin-polarised, light settings): 6 s (12 k-points) and 59 s (18 k-points) on 4 vCPUs (AMD EPYC).", "PBEsol+U relaxation (16 atoms, 60 k-points, spin-polarised, 7 steps): 17 s on 16 vCPUs (AMD EPYC).", "PBEsol+U single point with band energies, 2 runs (16 atoms, 196 k-points, spin-polarised): 18 s (bands at 51 k-points) and 24 s (bands at 133 k-points) on 16 vCPUs (AMD EPYC).", "PBEsol+U DFPT permittivity and Born charges with their ground state (16 atoms, 75 k-points, further k-points of its own for the field's response, spin-polarised): 2.4 min on 16 vCPUs (AMD EPYC).", "phono3py and FourPhonon, phonon Boltzmann transport with three-phonon scattering and randomly sampled four-phonon processes, after a fit of force constants to given forces (8 atoms, 1,089 three-phonon q-points): 3.4 min on 16 vCPUs (AMD EPYC).", "Together these used 38 vCPU-hours."]}}